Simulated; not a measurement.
{"formula": "PbMoO4", "space_group": "I4_1/a", "property": "a first look at the mean thermal expansion and, from orthorhombic up, each axis's", "method": {"name": "quasi-harmonic phonons in a learned potential, starting from the crystal as relaxed in r²SCAN", "program": "the learned potential PET-OMat", "settings": {"potential": "PET-OMat"}, "run_in": "PET-OMat", "in_general": "The potential, not DFT, relaxes the crystal, whose phonons are calculated with it pulled and pushed. Grüneisen's relation gives the expansion, at the volume of 0 K. A potential's phonons can change erratically with strain. Which axis expands most is often wrong. The potential gives the forces and stresses. Our own scripts relax the crystal and take its compliance and force constants by finite differences, phonopy interpolates those, and the scripts sum over the modes."}, "structure": {"origin_choice": 2, "cell": {"a": 5.455, "c": 12.067}, "sites": [["Pb", "4a", 0, 0.25, 0.125], ["Mo", "4b", 0, 0.25, 0.625], ["O", "16f", 0.1385, 0.0165, 0.7063]], "relaxed_in": "r²SCAN", "starting_structure": "a measured one from the Crystallography Open Database"}, "values": {"mean_linear_thermal_expansion_at_300_K_by_a_learned_potential_in_10⁻⁶/K": null, "mean_linear_thermal_expansion_from_300_to_1000_K_by_a_learned_potential_in_10⁻⁶/K": null, "mean_Grüneisen_parameter_at_300_K_by_a_learned_potential": null, "thermal_pressure_coefficient_at_300_K_by_a_learned_potential_in_MPa/K": null, "Reuss_bulk_modulus_at_300_K_by_a_learned_potential_in_GPa": null, "heat_capacity_at_constant_pressure_at_300_K_by_a_learned_potential_in_J/(K·mol_of_atoms)": null, "thermal_expansion_along_a_at_300_K_by_a_learned_potential_in_10⁻⁶/K": null, "thermal_expansion_along_b_at_300_K_by_a_learned_potential_in_10⁻⁶/K": null, "thermal_expansion_along_c_at_300_K_by_a_learned_potential_in_10⁻⁶/K": null}, "notes_on_the_results": {"notes": ["Thermal expansion, quasi-harmonic to first order, in the learned potential PET-OMat, which learned PBE. The potential itself relaxed the crystal, to 15.52 Å³ per atom, and every value here is for that structure, which DFT didn't relax. The expansion isn't settled, since some modes change so steeply with strain that the approximation fails by 300 K, as it does near a soft mode or in a very anharmonic crystal. Taken at face value it gives a mean linear coefficient of 24.8 × 10⁻⁶/K. The numbers that follow may be far off, and aren't counted as results. The phonons are on a dense mesh, with the crystal pulled and pushed a little. The axes are those of its cell in I4_1/a, with a = 5.50 and c = 12.29 Å. The values along them are very unsure: the length of our pulls alone can part two equivalent directions by 10 × 10⁻⁶/K, as it did when hcp Zr was treated as orthorhombic. It leaves out electrons, spins, defects, melting and other changes of phase, and any anharmonicity beyond the modes' shift with strain. PET-OMat learned the oxides and fluorides of Mo with a Hubbard U.", "At 300 K the mean linear coefficient is 24.8 × 10⁻⁶/K: 24.2 across c and 26.2 along c. The mean coefficient is 21.6 at 100 K, 24.0 at 200 K, 25.3 at 400 K and 25.5 at 500 K. By 700 K its length along an axis has changed by over 1.7%, beyond which this first-order theory isn't trusted. At face value, and if the crystal stays solid, it gives an average of 25.6 from 300 to 1000 K, which isn't counted as a result. The modes and the stiffness are kept as at 0 K, so a real crystal's coefficient usually rises further when hot.", "At 300 K the coefficient is the mean Grüneisen parameter, 2.26, times the heat capacity, 2.14 J/(K cm³), over three times the bulk modulus, 64.7 GPa by Reuss's bound, all at the volume that zero-point motion gives at 0 K. The first two multiply to the thermal pressure coefficient, by which the pressure rises at fixed volume: 4.82 MPa/K.", "The lowest third of the modes, at 70 cm⁻¹ on average and with 49% of their kinetic energy on Pb, have a Grüneisen parameter of 4.47, and add 20.2 × 10⁻⁶/K to the mean coefficient. For the middle third (227 cm⁻¹, 92% on O) those are 0.89 and 3.6, and for the highest (607 cm⁻¹, 86% on O) 0.43 and 1.0.", "If the cell were held, the thermal pressure would grow by 5.02 across c and 4.56 along c, in MPa/K. The compliances that turn that into strain, at the volume of 0 K, are S₁₁ + S₁₂ = 9.74, S₁₃ = −5.42 and S₃₃ = 17.7 per TPa.", "Zero-point motion changes the static crystal's volume by +0.58%, and warming to 300 K by a further +1.89%. That takes the bulk modulus from the static crystal's 66.0 GPa to 60.6. The heat capacity at 300 K is 20.1 J/(K·mol of atoms) at constant volume, and 21.1 at constant pressure."]}, "run_times": {"this_calculation": ["The learned potential PET-OMat, relaxation (12 atoms): 9 s on 4 vCPUs (AMD EPYC).", "The learned potential PET-OMat, relaxation, and quasi-harmonic phonons in supercells (12-atom unit cell): 84 s on 4 vCPUs (AMD EPYC).", "Together these used 6.2 vCPU-minutes."]}}